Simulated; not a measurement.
{"material": "amorphous Ge₀.₉Y₀.₁O₁.₉₅ on GaN", "family": "amorphous insulators on GaN and silicon carbide", "design": {"channel": "GaN", "host": "Ge", "guest": "Y", "share": 0.1, "nitrogen": 0}, "what": "one periodic stack of amorphous Ge₀.₉Y₀.₁O₁.₉₅ and GaN(0001), with two interfaces", "formula": "Ga120Y4Ge36H18N120O87", "method": "Quenched from the melt with the learned potential PET-MAD, and partly relaxed in r²SCAN with the channel's inner planes held. The barriers use this stack's line-up, HSE06 edges for the channel, and dielectric-dependent PBE0 edges for the vibrating glass. The channel is two mirrored halves, whose backs are capped with hydrogen and face each other across a gap.", "check_against_measurements": {"summary": "Barriers for holes were compared with 18 photoemission values from three groups, mostly of simple oxides on GaN. A change of insulator within one group's values was 0.63 eV off, against 1.03 eV for predicting no change, but among the metal oxides alone it was hardly better than predicting no change. Barriers for electrons failed the same check (1.6 eV off, no better than no change), and oxynitrides, the interface's own dipole and the other properties are unchecked.", "properties": {"barrier for holes": {"bar": "missed, with an error in a change of 0.63 eV, where 0.5 was allowed and predicting no change gives 1.03", "least_change_taken_as_resolved": "0.65 eV"}}, "failed": {"barrier for electrons": "an error in a change of 1.63 eV, against a bar of 0.50 and 1.60 for predicting no change"}}, "known_limit": "Against 12 measured cases on GaN and SiC, ten of this method's conduction edges were within about 0.8 eV, as often high as low. MgO's was about 3 eV too low, and that of an oxide of Al and Ti 1.5 eV too high. So a change in the barrier for electrons between insulators was no better than predicting none.", "caveats": ["By our own rule, a cell is partly crystallised if its cations' strongest Bragg peak is over half a perfect crystal's. Glassy ones have 0.15 to 0.4 of it, and some lie between.", "The hybrid's gaps of these glasses can miss those of real films by about 2 eV either way. Silica's is 9.9 eV against a measured 8.9 (Afanas'ev and Stesmans, 2000), and MgO's barriers on GaN are 2.3 eV for holes and 0.1 for electrons, against a measured 1.2 and 2.8 (Supardan and colleagues, 2019)."], "quench_ps": 14.1, "partly_crystallised": false, "strongest_bragg_peak_of_the_cations": 0.235, "barriers_ev": {"electrons": 1.255, "holes": 1.844}, "r2scan_gap_at_one_k_point_ev": 2.169, "largest_force_left_ev_angstrom": 0.093, "structure_from_learned_potential": {"lattice_angstrom": [[9.567, 5.524, 0.0], [-9.567, 5.524, 0.0], [0.0, 0.0, 49.113]], "sites_fractional": [["Ga", 0.0009, 0.4995, 0.5725], ["Ga", 0.1729, 0.8349, 0.5722], ["Ga", 0.0073, 0.0184, 0.5707], ["Ga", 0.1788, 0.3402, 0.5712], ["Ga", 0.3442, 0.6719, 0.5716], ["Ga", 0.3348, 0.1628, 0.5703], ["Ga", 0.5056, 0.5019, 0.5689], ["Ga", 0.6823, 0.8372, 0.5736], ["Ga", 0.505, 0.0027, 0.5726], ["Ga", 0.668, 0.3351, 0.5674], ["Ga", 0.8446, 0.6773, 0.5719], ["Ga", 0.8384, 0.1691, 0.5685], ["N", 0.1701, 0.6651, 0.5596], ["N", 0.3402, 0.9995, 0.5574], ["N", 0.1755, 0.1754, 0.5572], ["N", 0.3411, 0.5049, 0.5571], ["N", 0.513, 0.8399, 0.5596], ["N", 0.5, 0.3324, 0.5572], ["N", 0.674, 0.6683, 0.5585], ["N", 0.8361, 0.0031, 0.5568], ["N", 0.6699, 0.1691, 0.5572], ["N", 0.8374, 0.5036, 0.5581], ["N", 0.01, 0.8473, 0.5591], ["N", 0.0087, 0.3379, 0.5586], ["Ga", 0.1673, 0.6665, 0.5193], ["Ga", 0.3345, 0.9996, 0.5184], ["Ga", 0.1675, 0.1678, 0.5181], ["Ga", 0.3338, 0.5005, 0.518], ["Ga", 0.5026, 0.8348, 0.5195], ["Ga", 0.4991, 0.3327, 0.5177], ["Ga", 0.6682, 0.6678, 0.5187], ["Ga", 0.833, 0.9994, 0.5179], ["Ga", 0.6661, 0.1657, 0.5179], ["Ga", 0.8347, 0.5012, 0.5184], ["Ga", 0.002, 0.8359, 0.5191], ["Ga", 0.0018, 0.3347, 0.5187], ["N", 0.0, 0.5, 0.5054], ["N", 0.1667, 0.8333, 0.5054], ["N", 0.0, 0.0, 0.5054], ["N", 0.1667, 0.3333, 0.5054], ["N", 0.3333, 0.6667, 0.5054], ["N", 0.3333, 0.1667, 0.5054], ["N", 0.5, 0.5, 0.5054], ["N", 0.6667, 0.8333, 0.5054], ["N", 0.5, 0.0, 0.5054], ["N", 0.6667, 0.3333, 0.5054], ["N", 0.8333, 0.6667, 0.5054], ["N", 0.8333, 0.1667, 0.5054], ["Ga", 0.0, 0.5, 0.4655], ["Ga", 0.1667, 0.8333, 0.4655], ["Ga", 0.0, 0.0, 0.4655], ["Ga", 0.1667, 0.3333, 0.4655], ["Ga", 0.3333, 0.6667, 0.4655], ["Ga", 0.3333, 0.1667, 0.4655], ["Ga", 0.5, 0.5, 0.4655], ["Ga", 0.6667, 0.8333, 0.4655], ["Ga", 0.5, 0.0, 0.4655], ["Ga", 0.6667, 0.3333, 0.4655], ["Ga", 0.8333, 0.6667, 0.4655], ["Ga", 0.8333, 0.1667, 0.4655], ["N", 0.1667, 0.6667, 0.4525], ["N", 0.3333, 1.0, 0.4525], ["N", 0.1667, 0.1667, 0.4525], ["N", 0.3333, 0.5, 0.4525], ["N", 0.5, 0.8333, 0.4525], ["N", 0.5, 0.3333, 0.4525], ["N", 0.6667, 0.6667, 0.4525], ["N", 0.8333, 1.0, 0.4525], ["N", 0.6667, 0.1667, 0.4525], ["N", 0.8333, 0.5, 0.4525], ["N", 0.0, 0.8333, 0.4525], ["N", 1.0, 0.3333, 0.4525], ["Ga", 0.1667, 0.6667, 0.4126], ["Ga", 0.3333, 1.0, 0.4126], ["Ga", 0.1667, 0.1667, 0.4126], ["Ga", 0.3333, 0.5, 0.4126], ["Ga", 0.5, 0.8333, 0.4126], ["Ga", 0.5, 0.3333, 0.4126], ["Ga", 0.6667, 0.6667, 0.4126], ["Ga", 0.8333, 1.0, 0.4126], ["Ga", 0.6667, 0.1667, 0.4126], ["Ga", 0.8333, 0.5, 0.4126], ["Ga", 0.0, 0.8333, 0.4126], ["Ga", 1.0, 0.3333, 0.4126], ["N", 0.0, 0.5, 0.3996], ["N", 0.1667, 0.8333, 0.3996], ["N", 0.0, 0.0, 0.3996], ["N", 0.1667, 0.3333, 0.3996], ["N", 0.3333, 0.6667, 0.3996], ["N", 0.3333, 0.1667, 0.3996], ["N", 0.5, 0.5, 0.3996], ["N", 0.6667, 0.8333, 0.3996], ["N", 0.5, 0.0, 0.3996], ["N", 0.6667, 0.3333, 0.3996], ["N", 0.8333, 0.6667, 0.3996], ["N", 0.8333, 0.1667, 0.3996], ["Ga", 0.0, 0.5, 0.3598], ["Ga", 0.1667, 0.8333, 0.3598], ["Ga", 0.0, 0.0, 0.3598], ["Ga", 0.1667, 0.3333, 0.3598], ["Ga", 0.3333, 0.6667, 0.3598], ["Ga", 0.3333, 0.1667, 0.3598], ["Ga", 0.5, 0.5, 0.3598], ["Ga", 0.6667, 0.8333, 0.3598], ["Ga", 0.5, 0.0, 0.3598], ["Ga", 0.6667, 0.3333, 0.3598], ["Ga", 0.8333, 0.6667, 0.3598], ["Ga", 0.8333, 0.1667, 0.3598], ["N", 0.1667, 0.6667, 0.3467], ["N", 0.3333, 1.0, 0.3467], ["N", 0.1667, 0.1667, 0.3467], ["N", 0.3333, 0.5, 0.3467], ["N", 0.5, 0.8333, 0.3467], ["N", 0.5, 0.3333, 0.3467], ["N", 0.6667, 0.6667, 0.3467], ["N", 0.8333, 1.0, 0.3467], ["N", 0.6667, 0.1667, 0.3467], ["N", 0.8333, 0.5, 0.3467], ["N", 0.0, 0.8333, 0.3467], ["N", 1.0, 0.3333, 0.3467], ["H", 0.3333, 1.0, 0.326], ["H", 0.1667, 0.1667, 0.326], ["H", 0.3333, 0.5, 0.326], ["H", 0.5, 0.8333, 0.326], ["H", 0.6667, 0.6667, 0.326], ["H", 0.6667, 0.1667, 0.326], ["H", 0.8333, 0.5, 0.326], ["H", 0.0, 0.8333, 0.326], ["H", 1.0, 0.3333, 0.326], ["Ga", 0.0164, 0.5026, 0.0018], ["Ga", 0.1627, 0.8308, 0.9996], ["Ga", 0.0092, 0.0058, 0.9986], ["Ga", 0.1625, 0.3232, 0.0009], ["Ga", 0.32, 0.6589, 0.0005], ["Ga", 0.3387, 0.1702, 0.0022], ["Ga", 0.5027, 0.4983, 0.0055], ["Ga", 0.6633, 0.8279, 0.9974], ["Ga", 0.4972, 0.9945, 0.9977], ["Ga", 0.6726, 0.3327, 0.9979], ["Ga", 0.8381, 0.6671, 0.0005], ["Ga", 0.8397, 0.176, 0.9976], ["N", 0.1693, 0.675, 0.016], ["N", 0.3317, 0.9984, 0.0123], ["N", 0.1697, 0.1633, 0.0154], ["N", 0.3318, 0.4953, 0.0115], ["N", 0.4952, 0.8249, 0.012], ["N", 0.5101, 0.336, 0.0139], ["N", 0.6684, 0.6658, 0.0134], ["N", 0.8345, 0.0007, 0.009], ["N", 0.6669, 0.1626, 0.0116], ["N", 0.8421, 0.4996, 0.0116], ["N", 0.0007, 0.8364, 0.0134], ["N", 0.0029, 0.3327, 0.0148], ["Ga", 0.167, 0.6684, 0.0543], ["Ga", 0.333, 0.9987, 0.0522], ["Ga", 0.1663, 0.1653, 0.0537], ["Ga", 0.3318, 0.4994, 0.0531], ["Ga", 0.4996, 0.8327, 0.0519], ["Ga", 0.5017, 0.3324, 0.0536], ["Ga", 0.6684, 0.6685, 0.0533], ["Ga", 0.834, 0.0006, 0.0511], ["Ga", 0.6667, 0.1657, 0.0517], ["Ga", 0.8344, 0.4997, 0.0521], ["Ga", 0.0012, 0.8346, 0.0527], ["Ga", 0.9995, 0.3327, 0.0535], ["N", 0.0, 0.5, 0.0659], ["N", 0.1667, 0.8333, 0.0659], ["N", 0.0, 0.0, 0.0659], ["N", 0.1667, 0.3333, 0.0659], ["N", 0.3333, 0.6667, 0.0659], ["N", 0.3333, 0.1667, 0.0659], ["N", 0.5, 0.5, 0.0659], ["N", 0.6667, 0.8333, 0.0659], ["N", 0.5, 0.0, 0.0659], ["N", 0.6667, 0.3333, 0.0659], ["N", 0.8333, 0.6667, 0.0659], ["N", 0.8333, 0.1667, 0.0659], ["Ga", 0.0, 0.5, 0.1058], ["Ga", 0.1667, 0.8333, 0.1058], ["Ga", 0.0, 0.0, 0.1058], ["Ga", 0.1667, 0.3333, 0.1058], ["Ga", 0.3333, 0.6667, 0.1058], ["Ga", 0.3333, 0.1667, 0.1058], ["Ga", 0.5, 0.5, 0.1058], ["Ga", 0.6667, 0.8333, 0.1058], ["Ga", 0.5, 0.0, 0.1058], ["Ga", 0.6667, 0.3333, 0.1058], ["Ga", 0.8333, 0.6667, 0.1058], ["Ga", 0.8333, 0.1667, 0.1058], ["N", 0.1667, 0.6667, 0.1188], ["N", 0.3333, 1.0, 0.1188], ["N", 0.1667, 0.1667, 0.1188], ["N", 0.3333, 0.5, 0.1188], ["N", 0.5, 0.8333, 0.1188], ["N", 0.5, 0.3333, 0.1188], ["N", 0.6667, 0.6667, 0.1188], ["N", 0.8333, 1.0, 0.1188], ["N", 0.6667, 0.1667, 0.1188], ["N", 0.8333, 0.5, 0.1188], ["N", 0.0, 0.8333, 0.1188], ["N", 1.0, 0.3333, 0.1188], ["Ga", 0.1667, 0.6667, 0.1586], ["Ga", 0.3333, 1.0, 0.1586], ["Ga", 0.1667, 0.1667, 0.1586], ["Ga", 0.3333, 0.5, 0.1586], ["Ga", 0.5, 0.8333, 0.1586], ["Ga", 0.5, 0.3333, 0.1586], ["Ga", 0.6667, 0.6667, 0.1586], ["Ga", 0.8333, 1.0, 0.1586], ["Ga", 0.6667, 0.1667, 0.1586], ["Ga", 0.8333, 0.5, 0.1586], ["Ga", 0.0, 0.8333, 0.1586], ["Ga", 1.0, 0.3333, 0.1586], ["N", 0.0, 0.5, 0.1717], ["N", 0.1667, 0.8333, 0.1717], ["N", 0.0, 0.0, 0.1717], ["N", 0.1667, 0.3333, 0.1717], ["N", 0.3333, 0.6667, 0.1717], ["N", 0.3333, 0.1667, 0.1717], ["N", 0.5, 0.5, 0.1717], ["N", 0.6667, 0.8333, 0.1717], ["N", 0.5, 0.0, 0.1717], ["N", 0.6667, 0.3333, 0.1717], ["N", 0.8333, 0.6667, 0.1717], ["N", 0.8333, 0.1667, 0.1717], ["Ga", 0.0, 0.5, 0.2115], ["Ga", 0.1667, 0.8333, 0.2115], ["Ga", 0.0, 0.0, 0.2115], ["Ga", 0.1667, 0.3333, 0.2115], ["Ga", 0.3333, 0.6667, 0.2115], ["Ga", 0.3333, 0.1667, 0.2115], ["Ga", 0.5, 0.5, 0.2115], ["Ga", 0.6667, 0.8333, 0.2115], ["Ga", 0.5, 0.0, 0.2115], ["Ga", 0.6667, 0.3333, 0.2115], ["Ga", 0.8333, 0.6667, 0.2115], ["Ga", 0.8333, 0.1667, 0.2115], ["N", 0.1667, 0.6667, 0.2246], ["N", 0.3333, 1.0, 0.2246], ["N", 0.1667, 0.1667, 0.2246], ["N", 0.3333, 0.5, 0.2246], ["N", 0.5, 0.8333, 0.2246], ["N", 0.5, 0.3333, 0.2246], ["N", 0.6667, 0.6667, 0.2246], ["N", 0.8333, 1.0, 0.2246], ["N", 0.6667, 0.1667, 0.2246], ["N", 0.8333, 0.5, 0.2246], ["N", 0.0, 0.8333, 0.2246], ["N", 1.0, 0.3333, 0.2246], ["H", 0.3333, 1.0, 0.2453], ["H", 0.1667, 0.1667, 0.2453], ["H", 0.3333, 0.5, 0.2453], ["H", 0.5, 0.8333, 0.2453], ["H", 0.6667, 0.6667, 0.2453], ["H", 0.6667, 0.1667, 0.2453], ["H", 0.8333, 0.5, 0.2453], ["H", 0.0, 0.8333, 0.2453], ["H", 1.0, 0.3333, 0.2453], ["O", 0.4115, 0.079, 0.8306], ["Ge", 0.0133, 0.2232, 0.9382], ["Y", 0.0109, 0.3075, 0.6362], ["O", 0.7677, 0.25, 0.6508], ["Ge", 0.0652, 0.0902, 0.8608], ["O", 0.5998, 0.877, 0.91], ["O", 0.5294, 0.6773, 0.7462], ["O", 0.1217, 0.6464, 0.8202], ["O", 0.738, 0.5051, 0.6443], ["O", 0.9952, 0.2864, 0.6816], ["O", 0.2957, 0.1632, 0.7898], ["O", 0.9206, 0.9361, 0.8733], ["O", 0.7463, 0.2395, 0.9109], ["Ge", 0.441, 0.7514, 0.7301], ["Ge", 0.8689, 0.6076, 0.77], ["O", 0.0374, 0.4673, 0.7204], ["Ge", 0.2355, 0.9847, 0.6255], ["O", 0.8264, 0.6951, 0.9647], ["Ge", 0.5981, 0.5241, 0.8915], ["Y", 0.7711, 0.0786, 0.8903], ["O", 0.9816, 0.0138, 0.7113], ["Ge", 0.964, 0.8036, 0.9439], ["O", 0.1535, 0.2007, 0.9208], ["O", 0.0636, 0.9772, 0.9609], ["O", 0.6399, 0.3129, 0.6063], ["O", 0.443, 0.3042, 0.6493], ["O", 0.5914, 0.3294, 0.8032], ["Ge", 0.6556, 0.7761, 0.9287], ["O", 0.7077, 0.7837, 0.7036], ["O", 0.798, 0.4299, 0.7631], ["Ge", 0.1245, 0.0393, 0.7985], ["Ge", 0.128, 0.3873, 0.8857], ["Ge", 0.1213, 0.6396, 0.7341], ["O", 0.1032, 0.7626, 0.9629], ["O", 0.5344, 0.0291, 0.6103], ["O", 0.4622, 0.9648, 0.9624], ["O", 0.9703, 0.4666, 0.6109], ["O", 0.7745, 0.8294, 0.6057], ["O", 0.3253, 0.0144, 0.6575], ["Ge", 0.9157, 0.7768, 0.8861], ["Ge", 0.6415, 0.2865, 0.7728], ["O", 0.1188, 0.5227, 0.8693], ["Ge", 0.972, 0.6697, 0.6887], ["O", 0.5058, 0.3378, 0.8935], ["O", 0.649, 0.1338, 0.7756], ["O", 0.3767, 0.3341, 0.833], ["Ge", 0.9644, 0.0649, 0.7442], ["Y", 0.8152, 0.3388, 0.6927], ["Ge", 0.6824, 0.0623, 0.7462], ["O", 0.2274, 0.8453, 0.6077], ["O", 0.6115, 0.7808, 0.9623], ["O", 0.0426, 0.6772, 0.7606], ["O", 0.4045, 0.6728, 0.6063], ["O", 0.2294, 0.1162, 0.8699], ["O", 0.8392, 0.5376, 0.7068], ["O", 0.3442, 0.8135, 0.8575], ["O", 0.8269, 0.183, 0.6056], ["Ge", 0.0256, 0.7331, 0.8239], ["Y", 0.4166, 0.9095, 0.9227], ["O", 0.0904, 0.2208, 0.9696], ["O", 0.4649, 0.5594, 0.6547], ["Ge", 0.799, 0.333, 0.9407], ["O", 0.3304, 0.5727, 0.8306], ["O", 0.3331, 0.2087, 0.7019], ["O", 0.3456, 0.2313, 0.9676], ["O", 0.0046, 0.0958, 0.6056], ["Ge", 0.3692, 0.1639, 0.8925], ["O", 0.7871, 0.6849, 0.7523], ["Ge", 0.345, 0.5577, 0.6788], ["Ge", 0.4987, 0.3169, 0.7176], ["Ge", 0.0932, 0.3457, 0.7116], ["Ge", 0.5783, 0.4079, 0.628], ["O", 0.5726, 0.2504, 0.692], ["O", 0.307, 0.0727, 0.9237], ["O", 0.5106, 0.2625, 0.7495], ["O", 0.0621, 0.9292, 0.6345], ["O", 0.883, 0.2629, 0.9624], ["O", 0.0099, 0.7587, 0.8581], ["Ge", 0.9167, 0.9451, 0.6261], ["Ge", 0.1127, 0.6191, 0.9446], ["O", 0.2198, 0.5059, 0.6516], ["O", 0.9198, 0.6838, 0.6055], ["O", 0.5561, 0.5964, 0.9191], ["O", 0.521, 0.9307, 0.7342], ["O", 0.2069, 0.3766, 0.6087], ["O", 0.5602, 0.5803, 0.8606], ["Ge", 0.2145, 0.1322, 0.945], ["O", 0.0316, 0.0004, 0.7682], ["O", 0.1317, 0.8933, 0.8083], ["O", 0.0577, 0.0966, 0.8251], ["O", 0.1595, 0.5448, 0.9726], ["O", 0.411, 0.7191, 0.6947], ["O", 0.5019, 0.482, 0.6072], ["O", 0.7784, 0.5986, 0.8871], ["O", 0.5619, 0.4935, 0.7129], ["Ge", 0.468, 0.9942, 0.8528], ["O", 0.9325, 0.79, 0.6757], ["O", 0.25, 0.6983, 0.923], ["O", 0.0129, 0.2143, 0.8714], ["O", 0.8719, 0.0743, 0.9271], ["O", 0.4433, 0.0564, 0.8852], ["O", 0.2949, 0.4149, 0.8797], ["O", 0.9324, 0.5145, 0.9392], ["Ge", 0.3545, 0.5239, 0.6251], ["O", 0.636, 0.0306, 0.8536], ["Ge", 0.2328, 0.6442, 0.8449], ["Ge", 0.4218, 0.2266, 0.8154], ["Ge", 0.4084, 0.1748, 0.6733], ["O", 0.8594, 0.9779, 0.6578], ["O", 0.7649, 0.1904, 0.7226], ["Ge", 0.8678, 0.8931, 0.6878], ["O", 0.2812, 0.6756, 0.747], ["O", 0.8297, 0.8162, 0.9204], ["O", 0.3132, 0.1391, 0.6068], ["O", 0.0662, 0.2471, 0.741], ["O", 0.7912, 0.9948, 0.7549], ["O", 0.1316, 0.7458, 0.7065], ["O", 0.6689, 0.3314, 0.9609], ["Ge", 0.9073, 0.5648, 0.6291], ["Ge", 0.6813, 0.1792, 0.6207], ["O", 0.9991, 0.588, 0.6595], ["Ge", 0.3905, 0.4791, 0.8492], ["Ge", 0.6565, 0.656, 0.7293], ["O", 0.8703, 0.6433, 0.8047], ["O", 0.0406, 0.8033, 0.9122], ["O", 0.0665, 0.3811, 0.9187], ["O", 0.273, 0.4335, 0.7049]]}, "structure_after_r2scan": {"lattice_angstrom": [[9.567, 5.524, 0.0], [-9.567, 5.524, 0.0], [0.0, 0.0, 49.113]], "sites_fractional": [["Ga", 0.9962, 0.4976, 0.5726], ["Ga", 0.1691, 0.8333, 0.5719], ["Ga", 0.0022, 0.0153, 0.5709], ["Ga", 0.1727, 0.3375, 0.5716], ["Ga", 0.3392, 0.6694, 0.5717], ["Ga", 0.3292, 0.1599, 0.5706], ["Ga", 0.5005, 0.4999, 0.5693], ["Ga", 0.677, 0.8348, 0.5736], ["Ga", 0.5013, 0.0, 0.572], ["Ga", 0.663, 0.3327, 0.5676], ["Ga", 0.8398, 0.6737, 0.5714], ["Ga", 0.8341, 0.1664, 0.5692], ["N", 0.1659, 0.6634, 0.5596], ["N", 0.3362, 0.9975, 0.5576], ["N", 0.1707, 0.1733, 0.5574], ["N", 0.3361, 0.5022, 0.5574], ["N", 0.5081, 0.8365, 0.5595], ["N", 0.4952, 0.3304, 0.5575], ["N", 0.6694, 0.6658, 0.5586], ["N", 0.8316, 0.001, 0.5568], ["N", 0.6664, 0.1676, 0.5572], ["N", 0.8332, 0.5014, 0.5582], ["N", 0.0052, 0.8442, 0.5591], ["N", 0.0036, 0.3358, 0.5589], ["Ga", 0.1667, 0.6662, 0.5192], ["Ga", 0.3341, 0.9996, 0.5184], ["Ga", 0.167, 0.1678, 0.5182], ["Ga", 0.3331, 0.5001, 0.5182], ["Ga", 0.502, 0.8343, 0.5194], ["Ga", 0.4983, 0.3325, 0.5179], ["Ga", 0.6674, 0.6673, 0.5187], ["Ga", 0.8326, 0.9993, 0.518], ["Ga", 0.666, 0.1657, 0.5179], ["Ga", 0.8341, 0.5009, 0.5183], ["Ga", 0.0014, 0.8356, 0.5191], ["Ga", 0.0011, 0.3342, 0.5188], ["N", 0.0, 0.5, 0.5054], ["N", 0.1667, 0.8333, 0.5054], ["N", 0.0, 0.0, 0.5054], ["N", 0.1667, 0.3333, 0.5054], ["N", 0.3333, 0.6667, 0.5054], ["N", 0.3333, 0.1667, 0.5054], ["N", 0.5, 0.5, 0.5054], ["N", 0.6667, 0.8333, 0.5054], ["N", 0.5, 0.0, 0.5054], ["N", 0.6667, 0.3333, 0.5054], ["N", 0.8333, 0.6667, 0.5054], ["N", 0.8333, 0.1667, 0.5054], ["Ga", 0.0, 0.5, 0.4655], ["Ga", 0.1667, 0.8333, 0.4655], ["Ga", 0.0, 0.0, 0.4655], ["Ga", 0.1667, 0.3333, 0.4655], ["Ga", 0.3333, 0.6667, 0.4655], ["Ga", 0.3333, 0.1667, 0.4655], ["Ga", 0.5, 0.5, 0.4655], ["Ga", 0.6667, 0.8333, 0.4655], ["Ga", 0.5, 0.0, 0.4655], ["Ga", 0.6667, 0.3333, 0.4655], ["Ga", 0.8333, 0.6667, 0.4655], ["Ga", 0.8333, 0.1667, 0.4655], ["N", 0.1667, 0.6667, 0.4525], ["N", 0.3333, 1.0, 0.4525], ["N", 0.1667, 0.1667, 0.4525], ["N", 0.3333, 0.5, 0.4525], ["N", 0.5, 0.8333, 0.4525], ["N", 0.5, 0.3333, 0.4525], ["N", 0.6667, 0.6667, 0.4525], ["N", 0.8333, 1.0, 0.4525], ["N", 0.6667, 0.1667, 0.4525], ["N", 0.8333, 0.5, 0.4525], ["N", 0.0, 0.8333, 0.4525], ["N", 1.0, 0.3333, 0.4525], ["Ga", 0.1667, 0.6667, 0.4126], ["Ga", 0.3333, 1.0, 0.4126], ["Ga", 0.1667, 0.1667, 0.4126], ["Ga", 0.3333, 0.5, 0.4126], ["Ga", 0.5, 0.8333, 0.4126], ["Ga", 0.5, 0.3333, 0.4126], ["Ga", 0.6667, 0.6667, 0.4126], ["Ga", 0.8333, 1.0, 0.4126], ["Ga", 0.6667, 0.1667, 0.4126], ["Ga", 0.8333, 0.5, 0.4126], ["Ga", 0.0, 0.8333, 0.4126], ["Ga", 1.0, 0.3333, 0.4126], ["N", 0.0, 0.5, 0.3996], ["N", 0.1667, 0.8333, 0.3996], ["N", 0.0, 0.0, 0.3996], ["N", 0.1667, 0.3333, 0.3996], ["N", 0.3333, 0.6667, 0.3996], ["N", 0.3333, 0.1667, 0.3996], ["N", 0.5, 0.5, 0.3996], ["N", 0.6667, 0.8333, 0.3996], ["N", 0.5, 0.0, 0.3996], ["N", 0.6667, 0.3333, 0.3996], ["N", 0.8333, 0.6667, 0.3996], ["N", 0.8333, 0.1667, 0.3996], ["Ga", 0.0, 0.5, 0.3598], ["Ga", 0.1667, 0.8333, 0.3598], ["Ga", 0.0, 0.0, 0.3598], ["Ga", 0.1667, 0.3333, 0.3598], ["Ga", 0.3333, 0.6667, 0.3598], ["Ga", 0.3333, 0.1667, 0.3598], ["Ga", 0.5, 0.5, 0.3598], ["Ga", 0.6667, 0.8333, 0.3598], ["Ga", 0.5, 0.0, 0.3598], ["Ga", 0.6667, 0.3333, 0.3598], ["Ga", 0.8333, 0.6667, 0.3598], ["Ga", 0.8333, 0.1667, 0.3598], ["N", 0.1667, 0.6667, 0.3467], ["N", 0.3333, 1.0, 0.3467], ["N", 0.1667, 0.1667, 0.3467], ["N", 0.3333, 0.5, 0.3467], ["N", 0.5, 0.8333, 0.3467], ["N", 0.5, 0.3333, 0.3467], ["N", 0.6667, 0.6667, 0.3467], ["N", 0.8333, 1.0, 0.3467], ["N", 0.6667, 0.1667, 0.3467], ["N", 0.8333, 0.5, 0.3467], ["N", 0.0, 0.8333, 0.3467], ["N", 1.0, 0.3333, 0.3467], ["H", 0.3333, 1.0, 0.326], ["H", 0.1667, 0.1667, 0.326], ["H", 0.3333, 0.5, 0.326], ["H", 0.5, 0.8333, 0.326], ["H", 0.6667, 0.6667, 0.326], ["H", 0.6667, 0.1667, 0.326], ["H", 0.8333, 0.5, 0.326], ["H", 0.0, 0.8333, 0.326], ["H", 1.0, 0.3333, 0.326], ["Ga", 0.0146, 0.5023, 0.0015], ["Ga", 0.1606, 0.8302, 0.9992], ["Ga", 0.0039, 0.0014, 0.9996], ["Ga", 0.1597, 0.3227, 0.0009], ["Ga", 0.3198, 0.6609, 0.9998], ["Ga", 0.3353, 0.1708, 0.002], ["Ga", 0.5004, 0.499, 0.0048], ["Ga", 0.6589, 0.8262, 0.998], ["Ga", 0.4922, 0.9929, 0.9979], ["Ga", 0.6689, 0.3323, 0.9982], ["Ga", 0.8347, 0.6658, 0.0012], ["Ga", 0.8361, 0.1761, 0.998], ["N", 0.1681, 0.6749, 0.0157], ["N", 0.3283, 0.9991, 0.0123], ["N", 0.1652, 0.1623, 0.0153], ["N", 0.3293, 0.4957, 0.0113], ["N", 0.4932, 0.8258, 0.0125], ["N", 0.5069, 0.3361, 0.0138], ["N", 0.666, 0.6653, 0.0139], ["N", 0.8311, 0.0003, 0.0091], ["N", 0.6631, 0.1617, 0.0115], ["N", 0.8399, 0.4985, 0.0117], ["N", 0.9989, 0.8345, 0.0138], ["N", 0.0008, 0.3324, 0.0147], ["Ga", 0.167, 0.6686, 0.0541], ["Ga", 0.3322, 0.9988, 0.0522], ["Ga", 0.166, 0.1654, 0.0537], ["Ga", 0.3316, 0.4997, 0.0529], ["Ga", 0.499, 0.8327, 0.0521], ["Ga", 0.5015, 0.3328, 0.0535], ["Ga", 0.6677, 0.668, 0.0534], ["Ga", 0.8332, 0.0004, 0.0513], ["Ga", 0.6659, 0.1653, 0.0517], ["Ga", 0.8343, 0.4995, 0.0521], ["Ga", 0.001, 0.8342, 0.0529], ["Ga", 0.9994, 0.3328, 0.0535], ["N", 0.0, 0.5, 0.0659], ["N", 0.1667, 0.8333, 0.0659], ["N", 0.0, 0.0, 0.0659], ["N", 0.1667, 0.3333, 0.0659], ["N", 0.3333, 0.6667, 0.0659], ["N", 0.3333, 0.1667, 0.0659], ["N", 0.5, 0.5, 0.0659], ["N", 0.6667, 0.8333, 0.0659], ["N", 0.5, 0.0, 0.0659], ["N", 0.6667, 0.3333, 0.0659], ["N", 0.8333, 0.6667, 0.0659], ["N", 0.8333, 0.1667, 0.0659], ["Ga", 0.0, 0.5, 0.1058], ["Ga", 0.1667, 0.8333, 0.1058], ["Ga", 0.0, 0.0, 0.1058], ["Ga", 0.1667, 0.3333, 0.1058], ["Ga", 0.3333, 0.6667, 0.1058], ["Ga", 0.3333, 0.1667, 0.1058], ["Ga", 0.5, 0.5, 0.1058], ["Ga", 0.6667, 0.8333, 0.1058], ["Ga", 0.5, 0.0, 0.1058], ["Ga", 0.6667, 0.3333, 0.1058], ["Ga", 0.8333, 0.6667, 0.1058], ["Ga", 0.8333, 0.1667, 0.1058], ["N", 0.1667, 0.6667, 0.1188], ["N", 0.3333, 1.0, 0.1188], ["N", 0.1667, 0.1667, 0.1188], ["N", 0.3333, 0.5, 0.1188], ["N", 0.5, 0.8333, 0.1188], ["N", 0.5, 0.3333, 0.1188], ["N", 0.6667, 0.6667, 0.1188], ["N", 0.8333, 1.0, 0.1188], ["N", 0.6667, 0.1667, 0.1188], ["N", 0.8333, 0.5, 0.1188], ["N", 0.0, 0.8333, 0.1188], ["N", 1.0, 0.3333, 0.1188], ["Ga", 0.1667, 0.6667, 0.1586], ["Ga", 0.3333, 1.0, 0.1586], ["Ga", 0.1667, 0.1667, 0.1586], ["Ga", 0.3333, 0.5, 0.1586], ["Ga", 0.5, 0.8333, 0.1586], ["Ga", 0.5, 0.3333, 0.1586], ["Ga", 0.6667, 0.6667, 0.1586], ["Ga", 0.8333, 1.0, 0.1586], ["Ga", 0.6667, 0.1667, 0.1586], ["Ga", 0.8333, 0.5, 0.1586], ["Ga", 0.0, 0.8333, 0.1586], ["Ga", 1.0, 0.3333, 0.1586], ["N", 0.0, 0.5, 0.1717], ["N", 0.1667, 0.8333, 0.1717], ["N", 0.0, 0.0, 0.1717], ["N", 0.1667, 0.3333, 0.1717], ["N", 0.3333, 0.6667, 0.1717], ["N", 0.3333, 0.1667, 0.1717], ["N", 0.5, 0.5, 0.1717], ["N", 0.6667, 0.8333, 0.1717], ["N", 0.5, 0.0, 0.1717], ["N", 0.6667, 0.3333, 0.1717], ["N", 0.8333, 0.6667, 0.1717], ["N", 0.8333, 0.1667, 0.1717], ["Ga", 0.0, 0.5, 0.2115], ["Ga", 0.1667, 0.8333, 0.2115], ["Ga", 0.0, 0.0, 0.2115], ["Ga", 0.1667, 0.3333, 0.2115], ["Ga", 0.3333, 0.6667, 0.2115], ["Ga", 0.3333, 0.1667, 0.2115], ["Ga", 0.5, 0.5, 0.2115], ["Ga", 0.6667, 0.8333, 0.2115], ["Ga", 0.5, 0.0, 0.2115], ["Ga", 0.6667, 0.3333, 0.2115], ["Ga", 0.8333, 0.6667, 0.2115], ["Ga", 0.8333, 0.1667, 0.2115], ["N", 0.1667, 0.6667, 0.2246], ["N", 0.3333, 1.0, 0.2246], ["N", 0.1667, 0.1667, 0.2246], ["N", 0.3333, 0.5, 0.2246], ["N", 0.5, 0.8333, 0.2246], ["N", 0.5, 0.3333, 0.2246], ["N", 0.6667, 0.6667, 0.2246], ["N", 0.8333, 1.0, 0.2246], ["N", 0.6667, 0.1667, 0.2246], ["N", 0.8333, 0.5, 0.2246], ["N", 0.0, 0.8333, 0.2246], ["N", 1.0, 0.3333, 0.2246], ["H", 0.3333, 1.0, 0.2453], ["H", 0.1667, 0.1667, 0.2453], ["H", 0.3333, 0.5, 0.2453], ["H", 0.5, 0.8333, 0.2453], ["H", 0.6667, 0.6667, 0.2453], ["H", 0.6667, 0.1667, 0.2453], ["H", 0.8333, 0.5, 0.2453], ["H", 0.0, 0.8333, 0.2453], ["H", 1.0, 0.3333, 0.2453], ["O", 0.3908, 0.078, 0.8315], ["Ge", 0.9999, 0.2243, 0.9385], ["Y", 0.9947, 0.3146, 0.6374], ["O", 0.7464, 0.2425, 0.6514], ["Ge", 0.042, 0.0855, 0.8618], ["O", 0.5822, 0.8743, 0.9122], ["O", 0.502, 0.6689, 0.7467], ["O", 0.091, 0.6388, 0.822], ["O", 0.7195, 0.4968, 0.6448], ["O", 0.9707, 0.2824, 0.6824], ["O", 0.2664, 0.155, 0.791], ["O", 0.8952, 0.9377, 0.8759], ["O", 0.7372, 0.2383, 0.9114], ["Ge", 0.4138, 0.7434, 0.7309], ["Ge", 0.8377, 0.5946, 0.7711], ["O", 0.01, 0.4566, 0.7225], ["Ge", 0.2153, 0.9769, 0.626], ["O", 0.8194, 0.695, 0.9656], ["Ge", 0.5739, 0.5199, 0.8918], ["Y", 0.7542, 0.0698, 0.8913], ["O", 0.952, 0.9947, 0.7122], ["Ge", 0.9556, 0.8038, 0.9447], ["O", 0.1368, 0.1985, 0.9202], ["O", 0.0522, 0.9778, 0.9617], ["O", 0.6251, 0.3063, 0.6064], ["O", 0.4269, 0.2963, 0.6496], ["O", 0.5622, 0.3235, 0.8033], ["Ge", 0.6344, 0.7683, 0.9299], ["O", 0.6796, 0.7656, 0.7036], ["O", 0.7663, 0.4173, 0.7637], ["Ge", 0.0957, 0.029, 0.7993], ["Ge", 0.1087, 0.3868, 0.886], ["Ge", 0.0932, 0.6297, 0.7356], ["O", 0.0966, 0.764, 0.9624], ["O", 0.5232, 0.0216, 0.6098], ["O", 0.4407, 0.9478, 0.9634], ["O", 0.9582, 0.4702, 0.611], ["O", 0.7502, 0.8277, 0.6074], ["O", 0.3093, 0.0059, 0.6575], ["Ge", 0.889, 0.7744, 0.8876], ["Ge", 0.6112, 0.2728, 0.7737], ["O", 0.0953, 0.5207, 0.8703], ["Ge", 0.9456, 0.6573, 0.6896], ["O", 0.4813, 0.3341, 0.8931], ["O", 0.6237, 0.1231, 0.777], ["O", 0.3488, 0.3329, 0.8329], ["Ge", 0.9361, 0.0523, 0.7444], ["Y", 0.7868, 0.3279, 0.6936], ["Ge", 0.6557, 0.0527, 0.7472], ["O", 0.2023, 0.8352, 0.6084], ["O", 0.5916, 0.7638, 0.964], ["O", 0.0118, 0.6651, 0.7619], ["O", 0.3863, 0.668, 0.6072], ["O", 0.2068, 0.1101, 0.8699], ["O", 0.8117, 0.5272, 0.7078], ["O", 0.3178, 0.8128, 0.8585], ["O", 0.8176, 0.1856, 0.6061], ["Ge", 0.9949, 0.7254, 0.8247], ["Y", 0.3972, 0.9083, 0.9229], ["O", 0.0919, 0.2283, 0.9685], ["O", 0.4408, 0.5483, 0.656], ["Ge", 0.79, 0.3334, 0.9409], ["O", 0.3076, 0.5746, 0.8314], ["O", 0.3061, 0.1967, 0.7017], ["O", 0.3385, 0.2349, 0.9678], ["O", 0.9904, 0.0862, 0.6053], ["Ge", 0.3439, 0.1605, 0.8933], ["O", 0.7537, 0.672, 0.7543], ["Ge", 0.3209, 0.5516, 0.6795], ["Ge", 0.4679, 0.3006, 0.7188], ["Ge", 0.0674, 0.3383, 0.7125], ["Ge", 0.5615, 0.3997, 0.6281], ["O", 0.547, 0.2392, 0.6934], ["O", 0.2867, 0.0726, 0.9248], ["O", 0.4775, 0.238, 0.7501], ["O", 0.0473, 0.9311, 0.6373], ["O", 0.8781, 0.2668, 0.9631], ["O", 0.9791, 0.7638, 0.8581], ["Ge", 0.8986, 0.9389, 0.6266], ["Ge", 0.1023, 0.6171, 0.9441], ["O", 0.2002, 0.5062, 0.6519], ["O", 0.8937, 0.6834, 0.6071], ["O", 0.5308, 0.591, 0.9194], ["O", 0.494, 0.9227, 0.7351], ["O", 0.1897, 0.3716, 0.6095], ["O", 0.5392, 0.579, 0.8608], ["Ge", 0.1994, 0.1393, 0.9462], ["O", 0.0023, 0.9908, 0.7693], ["O", 0.1031, 0.8819, 0.8081], ["O", 0.0282, 0.0835, 0.8263], ["O", 0.1536, 0.5466, 0.9719], ["O", 0.3852, 0.7122, 0.6956], ["O", 0.486, 0.4763, 0.6078], ["O", 0.7547, 0.5944, 0.8883], ["O", 0.5289, 0.477, 0.7156], ["Ge", 0.4457, 0.9926, 0.8539], ["O", 0.905, 0.7751, 0.6757], ["O", 0.234, 0.6968, 0.9214], ["O", 0.9937, 0.2134, 0.8722], ["O", 0.8565, 0.0726, 0.9289], ["O", 0.4211, 0.0559, 0.886], ["O", 0.2756, 0.4157, 0.8801], ["O", 0.9209, 0.5154, 0.9399], ["Ge", 0.3369, 0.519, 0.6258], ["O", 0.6116, 0.0234, 0.8561], ["Ge", 0.208, 0.6433, 0.846], ["Ge", 0.3941, 0.2226, 0.8162], ["Ge", 0.3873, 0.1655, 0.6735], ["O", 0.8356, 0.9656, 0.6583], ["O", 0.7399, 0.1823, 0.724], ["Ge", 0.8399, 0.8777, 0.688], ["O", 0.2548, 0.6696, 0.7482], ["O", 0.8089, 0.8099, 0.9218], ["O", 0.2974, 0.1306, 0.607], ["O", 0.0401, 0.234, 0.741], ["O", 0.7631, 0.9829, 0.7552], ["O", 0.1036, 0.7344, 0.7077], ["O", 0.6591, 0.3283, 0.9614], ["Ge", 0.8895, 0.563, 0.6294], ["Ge", 0.6664, 0.1724, 0.6209], ["O", 0.9745, 0.5759, 0.6605], ["Ge", 0.3691, 0.4801, 0.8493], ["Ge", 0.6274, 0.643, 0.7303], ["O", 0.8393, 0.6302, 0.8059], ["O", 0.0214, 0.8016, 0.9122], ["O", 0.0542, 0.3832, 0.9195], ["O", 0.2469, 0.4265, 0.7055]]}, "definitions": "The barrier for holes is the channel's valence edge less the insulator's, and that for electrons is the insulator's conduction edge less the channel's. By our own rule, the glass's valence edge passes over one filled level for every 20 anions, which in oxides usually puts it 0.2 to 0.7 eV under the highest, and with nitrogen can put it further. Its conduction edge passes over up to as many empty levels that are spread over fewer than ten atoms.", "run_times": ["r²SCAN and HSE06 on the channel's crystal (4 atoms): 11 s on 16 vCPUs (Intel Xeon).", "melt, quench and vibrations of the glass with PET-MAD, 6 runs (112 atoms): 849 to 1,936 s each on 4 vCPUs (AMD EPYC, Intel Xeon).", "r²SCAN relaxation of the glass in the DFT code, 6 runs (112 atoms): 132 to 622 s each on 16 vCPUs (AMD EPYC, Intel Xeon).", "levels of the glass in the DFT code, once with HSE06 and twice with dielectric-dependent PBE0, 6 runs (112 atoms): 370 to 989 s each on 16 vCPUs (AMD EPYC, Intel Xeon).", "melt and quench of the insulator on the channel with PET-MAD, 10 runs (295 atoms): 772 to 1,711 s each on 16 vCPUs (AMD EPYC, Intel Xeon).", "r²SCAN relaxation of the stack in the DFT code, 10 runs (385 atoms): 399 to 1,379 s each on 16 vCPUs (AMD EPYC, Intel Xeon)."]}